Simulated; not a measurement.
{"formula": "K4BaV2S8", "space_group": "Ibam", "property": "phonon spectrum", "method": {"name": "harmonic phonons by finite displacements in r²SCAN+rVV10", "program": "The DFT code for the forces and phonopy 4.13 for the interpolation, with our own scripts for the force constants and sums", "known_error": "In our tests of r²SCAN on insulators without moments, the highest optical frequency at Γ, without any longitudinal shift, was typically 1.3% from the measured one (91 crystals) and the entropy at 298 K 1.2% (62), with nine in ten within about 6 and 4%, but one soft polar mode was 30% too low."}, "notes": ["The force constants are from frozen waves at 5 distinct wavevectors, on a superlattice that is at least 17 Å across.", "The LO–TO splitting is from Born charges and ε∞ found by perturbation theory with r²SCAN.", "The optical frequencies at Γ are without the shift of the longitudinal modes.", "The sums over the modes are given whether or not the crystal survives to each temperature, and leave out anharmonicity and thermal expansion.", "An instability between the calculated wavevectors could be missed, as could a weak one to a uniform strain.", "The Debye temperature is that of a Debye spectrum with the same mean frequency, and can lie far from the usual one, which rests on the sound waves.", "The dispersion's lines are in the reciprocal axes of the conventional cell, and run from Γ up to the wave that doubles the primitive cell. A point with * is interpolated, which is least sure for the lowest branches, and can make a real mode imaginary. At ζ = 0 the longitudinal modes have their shift for that direction.", "Wavevectors q are in the reciprocal axes of the conventional cell. After ≡ comes the shortest equivalent one.", "The remaining notes are on the crystal's structure and ground state.", "The gap in r²SCAN+rVV10 is typically 20 to 30% too narrow, by our tests."], "structure": {"cell": {"a": 8.92, "b": 18.244, "c": 9.875}, "sites": [["K", "8g", 0, 0.2497, 0.25], ["K", "8j", 0.1261, 0.4245, 0], ["Ba", "4a", 0, 0, 0.25], ["V", "8j", 0.21, 0.135, 0], ["S", "8j", 0.025, 0.8919, 0], ["S", "8j", 0.2329, 0.2512, 0], ["S", "16k", 0.1899, 0.4113, 0.3224]], "relaxed_in": "r²SCAN+rVV10", "starting_structure": "a measured one from the Crystallography Open Database"}, "values": {"has_imaginary_modes": false, "highest_frequency_cm-1": 537, "optical_frequencies_at_gamma_cm-1": [47, 51, 56, 59, 60, 62, 64, 65, 69, 71, 72, 72, 73, 76, 78, 80, 80, 81, 81, 82, 82, 84, 88, 90, 90, 96, 100, 100, 102, 105, 111, 111, 114, 115, 119, 121, 124, 124, 131, 132, 133, 134, 135, 136, 137, 139, 142, 146, 146, 148, 148, 180, 182, 183, 185, 186, 186, 191, 198, 205, 207, 207, 211, 211, 212, 213, 214, 216, 217, 219, 221, 426, 428, 430, 431, 480, 483, 488, 489, 490, 498, 502, 508, 510, 513, 516, 520], "highest_longitudinal_frequency_at_gamma_cm-1": 536, "frequencies_at_zone_boundary_cm-1": {"q = (0, 0, 1) ≡ (0, 1, 0)": [32, 33, 35, 38, 40, 55, 59, 62, 62, 65, 67, 68, 68, 70, 70, 71, 71, 72, 74, 77, 78, 82, 86, 90, 91, 93, 95, 96, 96, 102, 104, 105, 109, 110, 112, 114, 116, 117, 120, 121, 123, 132, 132, 132, 133, 134, 135, 140, 142, 142, 143, 147, 148, 153, 178, 183, 185, 185, 186, 188, 190, 200, 205, 206, 209, 209, 212, 213, 213, 214, 216, 216, 221, 223, 428, 428, 429, 430, 478, 486, 489, 493, 495, 498, 502, 506, 508, 508, 520, 537], "q = (1/2, 1/2, 0)": [35, 37, 48, 48, 50, 54, 60, 61, 62, 65, 66, 68, 70, 73, 74, 74, 75, 76, 76, 80, 80, 82, 88, 88, 90, 92, 92, 94, 97, 101, 102, 104, 108, 109, 111, 116, 118, 118, 118, 120, 124, 126, 128, 129, 130, 133, 137, 138, 140, 143, 143, 145, 151, 155, 181, 184, 184, 185, 185, 188, 193, 198, 205, 208, 210, 210, 211, 211, 214, 216, 216, 217, 217, 218, 428, 428, 429, 430, 476, 487, 488, 492, 493, 499, 503, 507, 509, 518, 519, 524], "q = (0, 1/2, 1/2)": [38, 38, 41, 41, 55, 55, 59, 59, 64, 64, 67, 67, 70, 70, 75, 75, 78, 78, 81, 81, 82, 82, 86, 86, 89, 89, 91, 91, 99, 99, 101, 101, 104, 104, 109, 109, 114, 114, 117, 117, 130, 130, 132, 132, 134, 134, 138, 138, 142, 142, 143, 143, 155, 155, 181, 181, 185, 185, 190, 190, 194, 194, 207, 207, 208, 208, 213, 213, 215, 215, 216, 216, 220, 220, 428, 428, 430, 430, 482, 482, 489, 489, 497, 497, 504, 504, 512, 512, 526, 526], "q = (1/2, 0, 1/2)": [41, 41, 50, 50, 53, 53, 58, 58, 63, 63, 68, 68, 70, 70, 77, 77, 79, 79, 84, 84, 86, 86, 90, 90, 92, 92, 96, 96, 98, 98, 103, 103, 108, 108, 109, 109, 114, 114, 118, 118, 121, 121, 126, 126, 134, 134, 135, 135, 138, 138, 146, 146, 152, 152, 182, 182, 184, 184, 189, 189, 193, 193, 207, 207, 210, 210, 213, 213, 215, 215, 217, 217, 218, 218, 429, 429, 429, 429, 479, 479, 487, 487, 497, 497, 506, 506, 514, 514, 523, 523]}, "dispersion_cm-1": {"(ζ, 0, 0)": {"ζ = 0": [0, 0, 0, 47, 51, 56, 60, 60, 62, 64, 65, 69, 71, 72, 73, 73, 76, 78, 80, 81, 81, 82, 82, 82, 84, 88, 90, 90, 96, 100, 100, 102, 107, 111, 111, 114, 115, 119, 122, 124, 124, 131, 132, 133, 134, 135, 137, 139, 142, 146, 146, 146, 148, 165, 180, 182, 183, 185, 186, 187, 191, 198, 205, 207, 207, 211, 211, 212, 213, 214, 216, 217, 219, 221, 426, 428, 430, 431, 480, 488, 489, 490, 498, 500, 502, 508, 510, 516, 518, 520], "ζ = 1/2*": [33, 34, 47, 53, 53, 56, 57, 59, 59, 66, 68, 68, 71, 72, 74, 75, 75, 76, 76, 79, 80, 82, 88, 88, 89, 92, 94, 95, 98, 101, 101, 102, 107, 109, 111, 116, 117, 118, 118, 123, 124, 126, 127, 129, 130, 133, 138, 138, 140, 142, 143, 145, 151, 154, 181, 182, 184, 185, 185, 188, 192, 198, 206, 208, 209, 209, 211, 212, 215, 216, 216, 216, 217, 219, 428, 429, 429, 430, 476, 486, 488, 490, 500, 500, 503, 508, 508, 513, 519, 525], "ζ = 1": [32, 33, 35, 38, 40, 55, 59, 62, 62, 65, 67, 68, 68, 70, 70, 71, 71, 72, 74, 77, 78, 82, 86, 90, 91, 93, 95, 96, 96, 102, 104, 105, 109, 110, 112, 114, 116, 117, 120, 121, 123, 132, 132, 132, 133, 134, 135, 140, 142, 142, 143, 147, 148, 153, 178, 183, 185, 185, 186, 188, 190, 200, 205, 206, 209, 209, 212, 213, 213, 214, 216, 216, 221, 223, 428, 428, 429, 430, 478, 486, 489, 493, 495, 498, 502, 506, 508, 508, 520, 537]}, "(0, ζ, 0)": {"ζ = 0": [0, 0, 0, 47, 51, 56, 59, 60, 62, 64, 65, 69, 71, 72, 73, 73, 76, 78, 80, 81, 81, 81, 82, 84, 84, 90, 90, 96, 98, 100, 102, 105, 105, 111, 111, 114, 115, 119, 121, 124, 131, 132, 133, 134, 135, 136, 136, 139, 142, 146, 146, 147, 148, 148, 180, 183, 184, 185, 186, 187, 191, 198, 205, 207, 207, 211, 211, 212, 213, 214, 216, 217, 220, 221, 426, 428, 430, 431, 480, 483, 488, 489, 490, 498, 502, 508, 510, 513, 520, 536], "ζ = 1/2*": [17, 19, 33, 40, 48, 51, 58, 59, 62, 65, 67, 68, 69, 70, 70, 73, 76, 77, 78, 78, 79, 81, 84, 88, 89, 89, 92, 96, 101, 101, 104, 104, 105, 111, 112, 112, 115, 118, 123, 123, 130, 132, 132, 133, 133, 135, 137, 139, 140, 142, 144, 146, 149, 152, 180, 181, 185, 186, 186, 187, 191, 199, 204, 206, 208, 210, 211, 213, 213, 214, 216, 216, 221, 222, 426, 428, 429, 431, 479, 485, 489, 491, 491, 498, 502, 507, 509, 511, 520, 536], "ζ = 1": [32, 33, 35, 38, 40, 55, 59, 62, 62, 65, 67, 68, 68, 70, 70, 71, 71, 72, 74, 77, 78, 82, 86, 90, 91, 93, 95, 96, 96, 102, 104, 105, 109, 110, 112, 114, 116, 117, 120, 121, 123, 132, 132, 132, 133, 134, 135, 140, 142, 142, 143, 147, 148, 153, 178, 183, 185, 185, 186, 188, 190, 200, 205, 206, 209, 209, 212, 213, 213, 214, 216, 216, 221, 223, 428, 428, 429, 430, 478, 486, 489, 493, 495, 498, 502, 506, 508, 508, 520, 537]}, "(0, 0, ζ)": {"ζ = 0": [0, 0, 0, 47, 51, 56, 59, 60, 64, 65, 65, 69, 71, 72, 72, 73, 76, 78, 80, 81, 81, 81, 82, 82, 84, 88, 90, 90, 96, 100, 100, 102, 105, 111, 111, 114, 115, 119, 121, 124, 126, 131, 133, 133, 134, 135, 136, 137, 139, 146, 146, 148, 148, 167, 180, 182, 183, 185, 187, 188, 191, 198, 205, 207, 207, 211, 211, 212, 213, 214, 216, 217, 219, 221, 426, 428, 430, 431, 480, 483, 488, 489, 498, 502, 508, 510, 513, 516, 520, 522], "ζ = 1/2*": [34, 35, 44, 51, 51, 53, 59, 62, 64, 64, 66, 66, 69, 69, 70, 78, 79, 80, 80, 81, 82, 83, 85, 88, 89, 90, 93, 93, 94, 99, 102, 102, 102, 104, 108, 111, 112, 116, 116, 118, 128, 130, 131, 133, 134, 135, 136, 137, 142, 143, 143, 148, 149, 158, 179, 183, 184, 186, 189, 190, 193, 194, 206, 208, 208, 209, 211, 214, 215, 215, 216, 216, 218, 221, 428, 428, 430, 430, 481, 484, 487, 489, 497, 500, 500, 508, 513, 514, 521, 529], "ζ = 1": [32, 33, 35, 38, 40, 55, 59, 62, 62, 65, 67, 68, 68, 70, 70, 71, 71, 72, 74, 77, 78, 82, 86, 90, 91, 93, 95, 96, 96, 102, 104, 105, 109, 110, 112, 114, 116, 117, 120, 121, 123, 132, 132, 132, 133, 134, 135, 140, 142, 142, 143, 147, 148, 153, 178, 183, 185, 185, 186, 188, 190, 200, 205, 206, 209, 209, 212, 213, 213, 214, 216, 216, 221, 223, 428, 428, 429, 430, 478, 486, 489, 493, 495, 498, 502, 506, 508, 508, 520, 537]}}, "density_of_states": {"bin_width_cm-1": 40, "percent_of_modes": [2, 19, 22, 17, 9, 13, 0, 0, 0, 0, 4, 1, 10, 2]}, "mean_frequency_cm-1": 189, "mean_frequency_by_element_cm-1": {"K": 100, "Ba": 89, "V": 320, "S": 212}, "debye_temperature_of_the_mean_frequency_K": 362, "widest_gap_cm-1": 203, "branch_groups": [{"branches": 54, "range_cm-1": [0, 167], "kinetic_energy_percent": {"K": 44, "S": 38, "Ba": 11}}, {"branches": 20, "range_cm-1": [178, 223], "kinetic_energy_percent": {"S": 87, "V": 11}}, {"branches": 4, "range_cm-1": [426, 431], "kinetic_energy_percent": {"S": 100}}, {"branches": 12, "range_cm-1": [476, 537], "kinetic_energy_percent": {"V": 51, "S": 49}}], "zero_point_energy_meV_per_atom": 35.1, "vibrational_free_energy_meV_per_atom": {"50 K": 34, "100 K": 29, "200 K": 8, "298 K": -23, "600 K": -162, "1000 K": -404}, "vibrational_entropy_J_per_K_mol_atoms": {"50 K": 5.0, "100 K": 13.6, "200 K": 26.4, "298 K": 35.1, "600 K": 51.6, "1000 K": 64.1}, "isochoric_heat_capacity_J_per_K_mol_atoms": {"50 K": 8.9, "100 K": 15.7, "200 K": 20.8, "298 K": 22.7, "600 K": 24.3, "1000 K": 24.7}, "isochoric_specific_heat_at_298_K_J_per_g_K": 0.521, "mean_on_site_force_constant_N_per_m": {"K": 26, "Ba": 77, "V": 414, "S": 124}, "rms_displacement_along_one_axis_at_298_K_Å": {"K": 0.167, "Ba": 0.116, "V": 0.108, "S": 0.144}, "rms_displacement_along_one_axis_at_0_K_Å": {"K": 0.07, "Ba": 0.041, "V": 0.045, "S": 0.063}, "rms_displacement_by_axis_at_298_K_Å": {"K": {"a": 0.162, "b": 0.179, "c": 0.157}, "Ba": {"a": 0.121, "b": 0.118, "c": 0.108}, "V": {"a": 0.105, "b": 0.113, "c": 0.107}, "S": {"a": 0.135, "b": 0.154, "c": 0.143}}}, "ground_state": {"method": "r²SCAN+rVV10", "program": "dft", "energy_above_hull_meV_per_atom": 0, "magnetic_order": "none"}, "notes_on_the_results": {"notes": ["The zone's boundary is listed only where a wave doubles the cell. The softest mode there has 41% of its kinetic energy on S, 31% on Ba, 14% on K and 13% on V, and moves the atoms mostly along c."]}, "run_times": {"this_property": ["r²SCAN+rVV10 single point, 116 runs: from 17 s (30 atoms, 4×4×4 k-mesh) to 5.7 min (60 atoms, 32 k-points) on 16 vCPUs, summing to 2.8 h.", "r²SCAN DFPT permittivity and Born charges with their ground state (30 atoms, 3×3×3 k-mesh, further k-points of its own for the field's response): 29 s on 16 vCPUs (AMD EPYC).", "phonopy, phonon spectrum and thermal properties from given force constants (30 atoms): 7 s on 4 vCPUs (AMD EPYC).", "phonopy, phonon density of states from given force constants (30 atoms): 3 s on 4 vCPUs (AMD EPYC).", "phonopy, phonon dispersion from given force constants (30 atoms): 1 s on 4 vCPUs (AMD EPYC).", "Together these used 46 vCPU-hours."]}}